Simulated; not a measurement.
{"formula": "CuAsO4", "space_group": "C2/c", "property": "band gap", "method": {"name": "HSE06, without phonons or spin–orbit coupling, but for the values that name the coupling", "program": "dft", "known_error": "In our one test on a compound with trivalent Cu, Ag or Au, the mixed-valent AgO, HSE06's gap was a few tenths of an eV narrower than the measured one, though it often overstates other metals' gaps between d levels."}, "notes": ["If this gap lies between the filled and the empty d levels of Cu, HSE06 may overstate it, since in pyrite it sets such levels over 1 eV farther apart than GW does (Zhang and Jiang, 2021, Front. Chem. 9, 747972).", "Coordinates of k are in the reciprocal axes of the conventional cell."], "values": {"band_gap_eV": 2.69, "gap_type": "direct", "valence_top_at": "zone-boundary point k = (1, 0, 0)", "conduction_bottom_at": "zone-boundary point k = (1, 0, 0)", "least_direct_gap_eV": 2.69, "band_gap_with_spin_orbit_eV": 2.69}, "structure": {"cell": {"a": 7.701, "b": 5.89, "c": 7.19, "beta": 96.91}, "sites": [["Cu", "4c", 0.25, 0.25, 0], ["As", "4e", 0, 0.0642, 0.25], ["O", "8f", 0.0277, 0.229, 0.061], ["O", "8f", 0.1932, 0.0771, 0.7918]], "relaxed_in": "r²SCAN", "starting_structure": "a calculated one, made by putting other elements into a structure from the Materials Project or the Crystallography Open Database and relaxing it with the learned potential PET-OMat"}, "ground_state": {"method": "r²SCAN", "program": "dft", "energy_above_hull_meV_per_atom": 57, "band_gap_eV": 1.3, "magnetic_order": "none"}, "notes_on_the_results": {"notes": ["Spin–orbit coupling doesn't change the gap in r²SCAN on this structure, and so is taken not to change HSE06's.", "In hindsight, the test on AgO probably shows no error of HSE06's."]}, "run_times": {"this_property": ["HSE06 single point with band energies (12 atoms, 108 k-points, bands at 5 k-points): 35 s on 16 vCPUs (AMD EPYC).", "r²SCAN+SOC single point with band energies (12 atoms, 64 k-points, with a search for the band edges over many further k-points): 11 s on 16 vCPUs (AMD EPYC).", "Together these used 12 vCPU-minutes.", "Of these, the runs added for a study of the band edges with spin–orbit coupling (methods run: r²SCAN+SOC) used 2.9 vCPU-minutes.", "A calculation may also rest on runs that weren't added for it."]}}